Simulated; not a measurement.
{"material": "amorphous Hf₆₇Si₁₆Ti₉Zr₈ oxide", "family": "amorphous high-κ oxides", "design": {"base": "Hf", "second": "Zr", "second_percent": 8, "third": "Si", "third_percent": 16, "fourth": "Ti", "fourth_percent": 9, "nitrogen": 0}, "nominal_atomic_percent": {"Hf": 22.33, "O": 66.67, "Si": 5.33, "Ti": 3.0, "Zr": 2.67}, "method": "The learned potential PET-MAD-S 1.6 cooled 6 melts of about 100 atoms (starting temperature 4000 to 4500 K) at 87 to 98 K/ps, with its pressure corrected to DFT's, to 45% of their starting temperature, and then to 300 K in a few ps. r²SCAN+rVV10 then relaxed each glass's atoms and volume at 0 K. Springs kept the hot anions from pairing. So fast a quench leaves more disorder than a real glass has, and the composition may really crystallise or unmix. VASP then calculated the cells in r²SCAN+rVV10 at one k-point, without spin. A cell counts as relaxed if no force is over 0.15 eV/Å. A learned potential proposes how the ions follow a strain or a field, and directions in which it slides are pinned. That can leave one cell's modulus a fifth too high. The moduli are Voigt's averages, an upper bound. Neighbours are counted within 1.32 times the cation's usual distance to its three nearest anions, and their means are over the cations. The mean bond length averages each kind of bond's median. The formation energy is from the elements' crystals and molecules, whose runs had their own cutoff and k-meshes, with no correction. The electrons' responses are plain r²SCAN's. The spectrum is of independent electrons on a finer mesh, with the empty bands raised by HSE06's shift. Tauc's line is fitted where α is 30,000 to 200,000 per cm, and no gap is given where it ends well below the cells' lowest transitions. The index is at 633 nm, from ε∞ in a finite field, with that spectrum's dispersion.", "check_against_measurements": {"summary": "Against measurements on dense films and bulk glasses of oxides and oxynitrides, this method's mean error, and its root-mean-square error in a change, were: density 1% low and 5% (45 cases); Young's modulus 18% low and 21% (29 cases); index 1% high and 3% (34 cases); dielectric constant κ 3% low and 37% (76 cases); Tauc gap 13% low and 23% (31 cases, and 1 with no value). Over amorphous materials of all sorts, they were 1% high and 2% for 50 bond lengths, and 1% high and 13% for 53 coordination numbers. No formation energy or thermal conductivity was compared.", "properties": {"density": {"bar": "met", "least_change_taken_as_resolved": "12%"}, "Young's modulus": {"bar": "missed, with an error in a change of 21% (23% among films), against a bar of 11% and 64% for predicting no change", "least_change_taken_as_resolved": "26%"}, "refractive index": {"bar": "missed, with an error in a change of 4.1% among films, against a bar of 3.5% and 19% for predicting no change", "least_change_taken_as_resolved": "7%"}, "dielectric constant κ": {"bar": "missed, with an error in a change of 37% (45% among films), against a bar of 15% and 90% for predicting no change", "least_change_taken_as_resolved": "57%"}, "Tauc gap": {"bar": "missed, with an error in a change of 23%, against a bar of 9% and 39% for predicting no change", "least_change_taken_as_resolved": "26%"}, "mean bond length": {"bar": "missed, with an error in a change of 2.7% among films, against a bar of 2% and 22% for predicting no change", "least_change_taken_as_resolved": "4%"}, "mean coordination number": {"bar": "missed, with an error in a change of 13% (15% among films), against a bar of 10% and 69% for predicting no change", "least_change_taken_as_resolved": "17%"}}}, "density_g_per_cm3": {"mean": 7.462, "standard_error": 0.111, "cells": 6}, "youngs_modulus_gpa": {"mean": 129.588, "standard_error": 4.319, "cells": 6}, "refractive_index": {"mean": 2.04, "standard_error": 0.02, "cells": 4}, "static_dielectric_constant": {"mean": 17.214, "standard_error": 1.052, "cells": 4}, "tauc_gap_ev": {"mean": 4.298, "standard_error": 0.081, "cells": 4}, "mean_coordination": {"mean": 5.899, "standard_error": 0.053, "cells": 6}, "mean_bond_length_angstrom": {"mean": 2.043, "standard_error": 0.004, "cells": 6}, "formation_energy_ev_per_atom": {"mean": -3.545, "standard_error": 0.006, "cells": 6}, "reuss_lower_bound_on_youngs_modulus_gpa": 118.196, "neighbours": {"Hf": {"O": {"number": 6.331, "median_distance_angstrom": 2.108}}, "O": {"Hf": {"number": 2.116, "median_distance_angstrom": 2.108}, "Si": {"number": 0.324, "median_distance_angstrom": 1.628}, "Ti": {"number": 0.246, "median_distance_angstrom": 1.937}, "Zr": {"number": 0.264, "median_distance_angstrom": 2.125}}, "Si": {"O": {"number": 4.031, "median_distance_angstrom": 1.628}}, "Ti": {"O": {"number": 5.444, "median_distance_angstrom": 1.937}}, "Zr": {"O": {"number": 6.562, "median_distance_angstrom": 2.125}}}, "spectrum": {"note": "Near and below the gap it includes the defect states that so fast a quench leaves.", "photon_energy_ev": [3.3, 3.8, 4.3, 4.8, 5.3, 5.8, 6.3, 6.8, 7.3], "epsilon_2": [0.0, 0.0, 0.003, 0.072, 0.421, 0.853, 1.252, 1.989, 3.206]}, "notes_on_the_results": {"remarks": ["HSE06's highest filled and lowest empty levels at Γ, which may be a defect's, lie 4.63, 4.51, 4.44, 4.38 eV apart in the cells. It puts the six levels on each side of the gap 1.26 eV further apart, on average, than r²SCAN does.", "Tauc's line is fitted to the cells' mean r²SCAN spectrum of independent electrons, raised by that much, where α is 30,000 to 200,000 cm⁻¹. α first reaches 10,000 cm⁻¹ at 4.90 eV and 100,000 cm⁻¹ at 5.80 eV.", "The cells' own indices are 2.032, 1.984, 2.073, 2.068, and those cells' mean density is 7.537 g/cm³."]}, "run_times": ["melt and quench on the learned potential PET-MAD-S 1.6 (with VASP's single points, to correct its pressure), 6 runs (99 to 102 atoms): 5,337 to 6,764 s each on 4 vCPUs (AMD EPYC).", "r²SCAN+rVV10 relaxation in VASP, 6 runs (99 to 102 atoms): 444 to 1,483 s each on 16 vCPUs (AMD EPYC, Intel Xeon).", "r²SCAN response to a field in VASP, 4 runs (99 to 102 atoms): 871 to 3,867 s each on 16 vCPUs (AMD EPYC, Intel Xeon).", "r²SCAN+rVV10 force constants in VASP, 4 runs (99 to 102 atoms): 694 to 1,059 s each on 16 vCPUs (AMD EPYC, Intel Xeon).", "r²SCAN+rVV10 elastic constants in VASP, 6 runs (99 to 102 atoms): 1,194 to 2,071 s each on 16 vCPUs (AMD EPYC, Intel Xeon).", "HSE06 levels in VASP, 4 runs (99 to 102 atoms): 153 to 322 s each on 16 vCPUs (AMD EPYC, Intel Xeon).", "r²SCAN optical spectrum in VASP, 4 runs (99 to 102 atoms): 590 to 945 s each on 16 vCPUs (AMD EPYC, Intel Xeon)."]}